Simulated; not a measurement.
{"formula": "La6CuZn5", "space_group": "Immm", "property": "electric field gradients and quadrupole couplings", "method": {"name": "r²SCAN", "program": "dft", "known_error": "In our tests on 74 crystals, 83 quadrupole couplings of various elements lay typically 10% from the measured ones, and within 25% four times in five, though small ones can be far off."}, "notes": ["The gradients are for atoms at rest. Vzz is the tensor's principal value of largest size. A coupling is the size of eQVzz/h, for the isotope's tabulated quadrupole moment Q (Stone, IAEA, INDC(NDS)-0833, 2021). A site's number counts its element's sites in the structure's order."], "caution": "Some of these results are doubtful; see the notes after them.", "structure": {"cell": {"a": 5.278, "b": 7.492, "c": 15.831}, "sites": [["La", "4g", 0, 0.2436, 0], ["La", "8l", 0, 0.2543, 0.3365], ["Cu", "2b", 0, 0.5, 0.5], ["Zn", "2c", 0.5, 0.5, 0], ["Zn", "4i", 0, 0, 0.1749], ["Zn", "4j", 0.5, 0, 0.3316]], "relaxed_in": "r²SCAN", "starting_structure": "a calculated one from the Alexandria database"}, "values": {"sites": {"La1": {"Vzz_1e21_V_per_m2": -1.03, "asymmetry": 0.52, "isotope": "139La", "quadrupole_coupling_size_MHz": 5.12, "highest_NQR_line_MHz": 1.07}, "La2": {"Vzz_1e21_V_per_m2": -0.32, "asymmetry": 0.45, "isotope": "139La", "quadrupole_coupling_size_MHz": 1.57, "highest_NQR_line_MHz": 0.33}, "Cu": {"Vzz_1e21_V_per_m2": 0.85, "asymmetry": 0.22, "Vzz_axis": "along c", "isotope": "63Cu", "quadrupole_coupling_size_MHz": 4.52, "highest_NQR_line_MHz": 2.28}, "Zn1": {"Vzz_1e21_V_per_m2": -0.51, "asymmetry": 0.46, "isotope": "67Zn", "quadrupole_coupling_size_MHz": 1.51, "highest_NQR_line_MHz": 0.435}, "Zn2": {"Vzz_1e21_V_per_m2": null}, "Zn3": {"Vzz_1e21_V_per_m2": 0.25, "asymmetry": 0.29, "isotope": "67Zn", "quadrupole_coupling_size_MHz": 0.731, "highest_NQR_line_MHz": 0.216}}}, "ground_state": {"method": "r²SCAN", "program": "dft", "energy_above_hull_meV_per_atom": 12, "magnetic_order": "none"}, "notes_on_the_results": {"notes": ["In 10²¹ V/m², Vzz comes out as +0.2 (asymmetry 0.17) at Zn2. That isn't given as a value, since it changes much with the k-points.", "By Löwdin's projections, Cu's d orbitals hold 9.71 electrons, and dxy + dx²−y² − (dxz + dyz)/2 − dz² is 0.00, with z along the axis of Vzz. These counts move charge from anions to cations, so they compare only between sites with like neighbours, and to about 0.03 electron. A positive imbalance makes Vzz more positive, but uneven p orbitals, which aren't counted, often outweigh it.", "At La1, La2, Zn1 and Zn3, a coarser mesh of k-points may change the gradient by up to a quarter, or by 0.04 × 10²¹ V/m² where it is small."]}, "run_times": {"this_property": ["r²SCAN single point with electric field gradients, 2 runs (12 atoms): 20 s (320 k-points) and 22 s (576 k-points) on 16 vCPUs (AMD EPYC).", "r²SCAN single point (12 atoms, 320 k-points): 20 s on 16 vCPUs (AMD EPYC).", "Together these used 17 vCPU-minutes."]}}